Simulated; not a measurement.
{"formula": "Li2MgPdF6", "space_group": "P1", "property": "refractive index and optical absorption", "method": {"name": "r²SCAN by independent particles, moved to HSE06's gap, without excitons, local fields, phonons or spin–orbit coupling", "program": "dft", "known_error": "In our tests on 54 crystals with direct gaps over 1.2 eV, it missed the refractive index measured below the gap by 3% on average, while Abbe numbers were about a quarter too high, and absorption near the edge was often only half the measured."}, "notes": ["If this gap lies between the filled and the empty d levels of Pd, excitations within that shell can absorb light far below it.", "The onsets share the error of HSE06's gap. We have no test on such crystals, and in our tests on nine compounds of Pd, Pt or Ir without moments, none an oxide, fluoride or chloride, HSE06 missed the measured gap by 0.3 eV on average, either way.", "Coordinates of k are in the reciprocal axes of the conventional cell.", "The remaining notes are on the crystal's structure and ground state.", "In our tests on compounds of Rh, Ir, Pd, Pt or Au with oxygen or a halogen, the gap in r²SCAN was typically 30 to 50% narrower than HSE06's, which may itself be too wide."], "caution": "Some of these results are doubtful; see the notes after them.", "structure": {"cell": {"a": 4.878, "b": 5.212, "c": 5.438, "alpha": 111.41, "beta": 116.41, "gamma": 90.06}, "sites": [["Li", "1a", 0, 0, 0], ["Li", "1a", 0.4566, 0.5052, 0.011], ["Mg", "1a", 0.25, 0.8752, 0.5384], ["Pd", "1a", 0.7501, 0.3693, 0.5451], ["F", "1a", 0.2185, 0.7296, 0.1432], ["F", "1a", 0.2802, 0.1325, 0.9166], ["F", "1a", 0.5158, 0.6267, 0.722], ["F", "1a", 0.6654, 0.1197, 0.7129], ["F", "1a", 0.8437, 0.6271, 0.3881], ["F", "1a", 0.9796, 0.124, 0.3651]], "relaxed_in": "r²SCAN", "starting_structure": "a calculated one from the Alexandria database"}, "values": {"refractive_index_at_long_wavelengths": 1.52, "electronic_permittivity": 2.3, "refractive_index_at_589_nm": 1.53, "refractive_index_at_589_nm_by_polarisation": {"at 60° from a": 1.46, "at 12° from b": 1.55, "at 31° from c": 1.57}, "birefringence_at_long_wavelengths": 0.102, "birefringence_at_589_nm": 0.112, "abbe_number": 49, "onset_of_direct_absorption_at_1_per_μm_eV": 3.72, "onset_above_band_gap_eV": 0.06, "onset_of_direct_absorption_at_10_per_μm_eV": 6.16, "direct_absorption_at_589_nm_per_μm": 0, "efficiency_of_an_ideal_solar_cell_0.5_μm_thick_by_direct_absorption_percent": 0.4}, "ground_state": {"method": "r²SCAN", "program": "dft", "energy_above_hull_meV_per_atom": 71, "magnetic_order": "none"}, "notes_on_the_results": {"notes": ["Every transition is moved up by 1.96 eV, which makes the least direct gap 3.72 eV, as in HSE06. The band gap in HSE06 is 3.66 eV, and without phonons nothing is absorbed between the two.", "The transition across r²SCAN's least direct gap, at a point near k = (0.12, −0.43, 0.49), is forbidden or nearly so: its Kane energy 2|p|²/m is under 0.01 eV. No transition at that point up to 3.0 eV higher has a mean Kane energy of 1 eV.", "Some polarisation reaches 1 per μm at 3.72 eV, and each has done so by 4.33 eV. But they don't all reach it at once until 7.21 eV.", "Up to 11 eV, the mean ε₂, smoothed by 0.1 eV, has peaks of 0.91 at 6.8 eV, 1.4 at 7.4 eV and 2.6 at 8.8 eV.", "The shift exceeds the gap that it corrects, so the strength of the absorption near the edge is uncertain."]}, "run_times": {"this_property": ["HSE06 single point with band energies (10 atoms, 100 k-points, bands at 8 k-points): 27 s on 16 vCPUs (Intel Xeon).", "r²SCAN single point with independent-particle optics (10 atoms, 150 k-points, 75-point k-mesh for the optics, 70 bands, k·p interpolation between the k-points): 73 s on 4 vCPUs (Intel Xeon).", "r²SCAN single point with independent-particle optics (10 atoms, 150 k-points, 1 k-point for the optics, 20 empty bands): 54 s on 4 vCPUs (Intel Xeon).", "Together these used 16 vCPU-minutes."]}}